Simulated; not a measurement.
{"material": "amorphous SiO₂/largely crystalline HfO₂ with an oxide layer of 75% Be and 25% Ta", "family": "dipole layers between amorphous silica and largely crystalline hafnia", "design": {"dopant": "Be", "codopant": "Ta", "share": 25}, "added_cations_1e14_per_cm2": {"Be": 5.44, "Ta": 1.81}, "method": "Learned potentials made this structure. NEP89 quenched the two films, and PET-MAD relaxed them, and then, with every mass set to 25 u, melted the middle of the stack at 5000 K, held it at 3200 K for 4.5 ps, cooled it to 1400 K in 9 ps and then to 100 K, and relaxed it. r²SCAN at 500 eV (PAW, Γ point, dipole correction) then relaxed it for up to 12 steps, towards 0.12 eV/Å. Atoms tagged 0 stayed where the potentials put them, and those tagged 2 moved as one body. The undoped stacks' and crystalline oxides' values were calculated beforehand in the DFT code, with the same PAW files. A threshold shift is the vacuum step of a blank, which is the same stack with a layer of HfO₂, less this stack's.", "check_against_measurements": "This method missed its check: for six elements, differences between mean shifts were 0.32 V off, where 0.25 was allowed and predicting no change gives 0.44. That supports a large change's direction, and not its size. The other quantities are unchecked. No measured shift was compared for Be.", "limits": "There is no silicon channel, gate metal or fixed charge, and the layer was put at the interface by hand. The potentials have no explicit long-range electrostatics. PET-MAD's energies favour large dipoles more than r²SCAN's do, so it probably exaggerates differences between layers. The slab's free faces can set its gap. The melt's height is fixed by an assumed volume for each oxide, which the added thickness mostly repeats.", "note": "This is one small glass. Its step scatters from glass to glass by 0.6 to 1.2 V, depending on the layer, so only the mean of many is a prediction. A state's shares are as the DFT code divides it among the atoms, and another division would give other shares.", "zero_of_the_shifts": "The blank only adds HfO₂ to HfO₂, which should shift nothing, yet its vacuum step lies 0.26 ± 0.05 V from that of the stack with no layer, for an unknown cause. So the zero of these shifts is unsure by about that much, and those from the blank were mostly more negative than the measured ones.", "threshold_shift_of_all_cells_V": {"mean": 0.172, "standard_error": 0.075, "cells": 128, "mean_from_the_stack_with_no_layer": 0.437}, "r2SCAN": {"vacuum_step_hafnia_less_silica_eV": -2.549, "slab_gap_eV": 3.291, "highest_filled_state_shares": {"O": 0.94, "Si": 0.03, "Hf": 0.0, "Be": 0.03, "Ta": 0.0}, "lowest_empty_state_shares": {"O": 0.39, "Si": 0.0, "Hf": 0.53, "Be": 0.0, "Ta": 0.09}, "threshold_shift_V": 0.869, "largest_force_left_eV_per_angstrom": 0.099, "dopants": {"Be": {"effective_coordination_number": 2.95, "oxygen_bond_angstrom": 1.566, "share_of_its_oxygens_on_Si": 0.73, "share_of_its_oxygens_on_Hf": 0.47}, "Ta": {"effective_coordination_number": 5.19, "oxygen_bond_angstrom": 1.934, "share_of_its_oxygens_on_Si": 0.18, "share_of_its_oxygens_on_Hf": 0.82}}, "Si_O_Si_bridges": 41, "oxygens_on_one_Si": 14, "O_O_bonds": 0}, "structure_from_the_learned_potentials": {"cell_angstrom": [10.5, 10.5, 28.0], "elements": "O O Si O O Si O Si Si O O O Si O O O O O O O O O O Si O O O O O Si Si O Si Si O O O O Si O O O O Si Si O Si Si Si O O Si Si O Si O O O Si O O O Si O Si O O Si O O O Si O O Hf O O O Hf O Hf O O O O O O Hf O O Hf O O O O O Hf O Hf O Hf O Hf O Hf Hf O Hf Hf Hf O Hf O O Hf O O Hf O Hf O Hf O O O O O O O O Hf Hf O Hf O O O O Hf O Hf O O O O O O O Be O O O O O O Be Ta O Be Be Ta Be Be", "tags": "1011100100000111101111000110011001011110001000101000001011010010000110101212212112111221121111211222112222122221212121221122122111121112222112121111111111111111111", "positions_angstrom": [[6.932, 7.732, 11.531], [4.267, 9.809, 8.71], [2.393, 2.877, 10.425], [10.314, 3.999, 13.256], [1.038, 2.614, 11.308], [1.011, 0.326, 6.663], [6.202, 9.382, 6.79], [8.142, 0.65, 11.916], [4.406, 6.244, 7.132], [1.91, 1.123, 5.561], [3.037, 5.492, 7.522], [6.726, 3.792, 5.102], [10.164, 8.204, 6.55], [1.084, 6.785, 10.053], [9.494, 1.473, 12.343], [4.059, 10.122, 12.578], [8.999, 3.701, 11.103], [7.624, 4.59, 7.52], [2.298, 9.699, 10.492], [8.219, 8.331, 13.812], [3.584, 3.454, 11.308], [2.927, 1.504, 9.729], [8.337, 10.475, 7.78], [10.288, 6.881, 9.092], [7.386, 8.302, 8.829], [1.897, 3.894, 9.246], [8.363, 9.797, 10.995], [5.408, 3.419, 7.384], [9.9, 5.67, 8.086], [2.706, 9.476, 12.04], [6.86, 7.722, 13.139], [10.489, 1.35, 7.368], [3.357, 1.663, 6.088], [1.375, 6.807, 11.69], [8.288, 2.269, 6.448], [1.988, 5.386, 12.027], [2.58, 7.865, 12.175], [1.581, 5.365, 14.733], [7.963, 8.305, 10.371], [9.252, 4.658, 5.598], [2.946, 2.609, 7.369], [0.332, 9.541, 5.937], [5.63, 8.58, 13.885], [2.288, 4.052, 7.698], [7.985, 3.82, 6.13], [8.599, 2.178, 9.084], [7.846, 2.916, 10.293], [4.647, 9.438, 7.169], [2.846, 10.489, 9.207], [0.233, 6.815, 5.915], [1.908, 10.267, 7.887], [6.268, 4.406, 8.373], [8.918, 1.454, 7.687], [4.84, 5.424, 5.766], [10.5, 4.93, 14.567], [10.433, 8.205, 8.164], [0.062, 7.221, 12.507], [6.629, 3.884, 9.84], [7.622, 9.087, 7.444], [9.103, 7.192, 10.181], [4.16, 0.255, 6.316], [5.475, 5.844, 8.34], [10.147, 2.967, 12.02], [4.175, 7.852, 6.922], [10.364, 5.351, 6.554], [8.543, 8.26, 6.391], [1.026, 4.237, 6.696], [3.183, 5.365, 14.807], [6.232, 6.309, 13.749], [4.233, 2.712, 5.172], [7.188, 1.72, 11.163], [5.255, 3.833, 5.787], [3.113, 7.267, 19.241], [6.753, 0.564, 22.838], [6.989, 2.156, 18.694], [6.756, 4.064, 22.848], [1.502, 0.562, 22.838], [0.767, 0.557, 19.241], [2.797, 9.305, 22.469], [0.215, 1.037, 15.282], [6.696, 5.619, 18.714], [9.523, 2.312, 21.078], [5.671, 0.541, 19.096], [3.554, 4.184, 15.823], [5.626, 2.176, 16.981], [9.194, 7.564, 22.89], [6.801, 5.811, 20.886], [6.814, 1.865, 15.174], [5.598, 3.872, 19.171], [6.798, 9.314, 20.88], [1.561, 5.995, 18.799], [3.144, 1.9, 17.732], [2.882, 10.184, 15.673], [8.398, 8.339, 17.597], [6.802, 2.321, 20.884], [0.067, 5.752, 17.392], [4.252, 3.742, 17.553], [1.55, 5.808, 20.886], [2.8, 2.308, 22.472], [6.754, 7.565, 22.839], [6.931, 9.28, 18.611], [8.078, 2.476, 16.847], [8.049, 9.311, 22.464], [4.27, 9.307, 21.078], [0.136, 0.562, 21.364], [8.05, 2.31, 22.468], [5.539, 9.134, 17.093], [8.05, 5.811, 22.471], [2.798, 5.806, 22.473], [0.135, 7.561, 21.365], [3.943, 7.558, 22.896], [4.353, 0.382, 16.92], [3.948, 4.056, 22.898], [8.103, 3.869, 19.038], [5.384, 7.558, 21.368], [0.285, 7.601, 19.271], [4.272, 5.809, 21.085], [9.512, 0.721, 17.001], [1.502, 7.558, 22.841], [0.139, 4.061, 21.368], [0.27, 4.165, 19.245], [1.537, 9.176, 18.767], [9.194, 0.559, 22.889], [9.521, 9.312, 21.073], [3.868, 6.823, 15.3], [3.942, 0.553, 22.891], [1.552, 2.318, 20.885], [5.938, 7.541, 19.166], [9.877, 3.975, 15.708], [3.356, 9.601, 18.172], [4.034, 7.641, 17.533], [5.389, 4.061, 21.372], [2.7, 4.264, 18.663], [1.521, 2.446, 18.82], [4.102, 4.974, 13.49], [4.275, 2.311, 21.085], [1.548, 9.309, 20.882], [9.198, 4.059, 22.892], [5.384, 0.559, 21.366], [5.018, 5.752, 17.542], [10.03, 7.59, 16.677], [1.505, 4.061, 22.846], [8.226, 0.492, 18.62], [9.522, 5.811, 21.082], [0.03, 8.592, 14.886], [7.386, 0.336, 13.336], [8.115, 0.129, 15.664], [6.392, 3.498, 14.25], [3.25, 4.624, 12.162], [8.025, 5.569, 17.257], [1.868, 7.491, 17.188], [1.536, 10.152, 13.027], [9.696, 6.348, 14.843], [10.475, 2.406, 17.591], [0.281, 9.578, 17.147], [5.706, 4.758, 13.758], [9.397, 4.181, 17.556], [5.25, 0.589, 14.99], [7.989, 9.823, 14.356], [5.029, 7.223, 14.376], [1.211, 10.09, 14.85], [4.986, 10.078, 13.754], [9.839, 7.564, 13.779]]}, "structure_after_r2SCAN": {"cell_angstrom": [10.5, 10.5, 28.0], "elements": "O O Si O O Si O Si Si O O O Si O O O O O O O O O O Si O O O O O Si Si O Si Si O O O O Si O O O O Si Si O Si Si Si O O Si Si O Si O O O Si O O O Si O Si O O Si O O O Si O O Hf O O O Hf O Hf O O O O O O Hf O O Hf O O O O O Hf O Hf O Hf O Hf O Hf Hf O Hf Hf Hf O Hf O O Hf O O Hf O Hf O Hf O O O O O O O O Hf Hf O Hf O O O O Hf O Hf O O O O O O O Be O O O O O O Be Ta O Be Be Ta Be Be", "tags": "1011100100000111101111000110011001011110001000101000001011010010000110101212212112111221121111211222112222122221212121221122122111121112222112121111111111111111111", "positions_angstrom": [[6.851, 7.431, 11.434], [4.267, 9.809, 8.71], [2.338, 2.745, 10.364], [10.389, 3.588, 13.224], [0.924, 2.409, 11.116], [1.011, 0.326, 6.663], [6.202, 9.382, 6.79], [8.078, 0.432, 11.884], [4.406, 6.244, 7.132], [1.91, 1.123, 5.561], [3.037, 5.492, 7.522], [6.726, 3.792, 5.102], [10.164, 8.204, 6.55], [1.08, 6.66, 10.034], [9.458, 1.204, 12.26], [4.073, 9.75, 12.532], [8.869, 3.515, 11.212], [7.624, 4.59, 7.52], [2.306, 9.519, 10.449], [8.175, 7.818, 13.72], [3.548, 3.169, 11.305], [2.876, 1.393, 9.681], [8.337, 10.475, 7.78], [10.288, 6.881, 9.092], [7.386, 8.302, 8.829], [1.927, 3.864, 9.252], [8.287, 9.583, 11.01], [5.408, 3.419, 7.384], [9.9, 5.67, 8.086], [2.705, 9.172, 11.966], [6.813, 7.224, 13.03], [10.489, 1.35, 7.368], [3.357, 1.663, 6.088], [1.363, 6.509, 11.653], [8.288, 2.269, 6.448], [2.014, 5.107, 11.985], [2.562, 7.57, 12.112], [1.591, 4.864, 14.766], [7.898, 8.134, 10.353], [9.252, 4.658, 5.598], [2.946, 2.609, 7.369], [0.332, 9.541, 5.937], [5.555, 8.02, 13.803], [2.288, 4.052, 7.698], [7.985, 3.82, 6.13], [8.599, 2.178, 9.084], [7.755, 2.776, 10.305], [4.647, 9.438, 7.169], [2.828, 10.39, 9.202], [0.233, 6.815, 5.915], [1.908, 10.267, 7.887], [6.268, 4.406, 8.373], [8.918, 1.454, 7.687], [4.84, 5.424, 5.766], [10.527, 4.364, 14.604], [10.433, 8.205, 8.164], [0.035, 6.799, 12.491], [6.586, 3.796, 9.831], [7.622, 9.087, 7.444], [9.096, 7.098, 10.175], [4.16, 0.255, 6.316], [5.475, 5.844, 8.34], [10.09, 2.692, 11.934], [4.175, 7.852, 6.922], [10.364, 5.351, 6.554], [8.543, 8.26, 6.391], [1.026, 4.237, 6.696], [3.188, 4.776, 14.858], [6.238, 5.771, 13.614], [4.233, 2.712, 5.172], [7.127, 1.516, 11.132], [5.255, 3.833, 5.787], [3.146, 6.464, 19.2], [6.81, -0.272, 22.796], [7.019, 1.376, 18.662], [6.813, 3.227, 22.806], [1.558, -0.274, 22.797], [0.841, -0.254, 19.234], [2.854, 8.468, 22.428], [0.241, 0.341, 15.298], [6.721, 4.809, 18.676], [9.58, 1.476, 21.037], [5.703, -0.261, 19.057], [3.481, 3.55, 15.841], [5.655, 1.438, 16.978], [9.251, 6.728, 22.849], [6.858, 4.974, 20.845], [6.823, 1.261, 15.139], [5.618, 3.064, 19.141], [6.855, 8.478, 20.839], [1.606, 5.182, 18.753], [3.154, 1.116, 17.646], [2.933, 9.422, 15.595], [8.448, 7.565, 17.57], [6.859, 1.484, 20.843], [0.066, 5.006, 17.382], [4.262, 2.971, 17.506], [1.606, 4.972, 20.845], [2.857, 1.472, 22.43], [6.81, 6.729, 22.798], [6.967, 8.488, 18.563], [8.114, 1.758, 16.806], [8.106, 8.474, 22.423], [4.326, 8.47, 21.037], [0.192, -0.274, 21.323], [8.107, 1.474, 22.427], [5.596, 8.356, 17.04], [8.107, 4.974, 22.43], [2.855, 4.969, 22.432], [0.192, 6.724, 21.324], [4.0, 6.722, 22.855], [4.397, -0.383, 16.876], [4.005, 3.22, 22.857], [8.148, 3.067, 19.031], [5.441, 6.722, 21.327], [0.339, 6.791, 19.247], [4.329, 4.972, 21.044], [9.508, -0.056, 16.938], [1.558, 6.721, 22.8], [0.195, 3.225, 21.327], [0.306, 3.364, 19.199], [1.595, 8.367, 18.738], [9.251, -0.278, 22.848], [9.578, 8.476, 21.031], [3.947, 6.204, 15.348], [3.999, -0.284, 22.85], [1.609, 1.482, 20.843], [5.975, 6.738, 19.125], [9.96, 3.29, 15.669], [3.402, 8.808, 18.109], [4.099, 6.873, 17.508], [5.446, 3.224, 21.331], [2.737, 3.441, 18.662], [1.551, 1.626, 18.769], [4.096, 4.464, 13.524], [4.331, 1.474, 21.043], [1.605, 8.473, 20.841], [9.254, 3.223, 22.85], [5.44, -0.278, 21.325], [5.057, 4.947, 17.515], [10.112, 6.882, 16.664], [1.562, 3.224, 22.805], [8.24, -0.287, 18.57], [9.579, 4.975, 21.041], [0.056, 7.969, 14.868], [7.422, -0.003, 13.332], [8.084, -0.555, 15.621], [6.357, 2.944, 14.304], [3.239, 4.312, 12.173], [8.018, 4.738, 17.217], [1.893, 6.711, 17.16], [1.517, 9.771, 12.98], [9.671, 5.751, 14.854], [10.48, 1.608, 17.58], [0.315, 8.835, 17.166], [5.712, 4.203, 13.735], [9.43, 3.406, 17.526], [5.269, -0.049, 14.977], [7.973, 9.305, 14.241], [5.031, 6.639, 14.323], [1.253, 9.442, 14.774], [4.922, 9.522, 13.735], [9.806, 7.007, 13.771]]}, "run_times": ["melt and quench of 2 cells with the learned potential PET-MAD, 64 runs (163 atoms): 3,108 to 7,064 s each on 4 vCPUs (AMD EPYC).", "r²SCAN relaxation, 128 runs (163 atoms): 104 to 1,560 s each on 16 vCPUs (AMD EPYC, Intel Xeon).", "HSE06 single point, 4 runs (163 atoms): 369 to 661 s each on 16 vCPUs (AMD EPYC, Intel Xeon)."]}